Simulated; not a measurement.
{"formula": "Y2SnI2", "space_group": "R-3m", "property": "band gap", "method": {"name": "HSE06, without phonons or spin–orbit coupling, but for the values that name the coupling", "program": "dft", "known_error": "In our tests on 27 semiconductors to which it gave under 1 eV, HSE06 missed the measured gap by 0.2 eV on average."}, "notes": ["The change that spin–orbit coupling makes to the gap is from HSE06 made self-consistent with it.", "The gap with the coupling is the one to compare with measurement.", "In our tests on 16 gaps under 4 eV, HSE06 with the coupling was 0.2 eV narrower than measured on average, and it can be 1 eV narrower in an ionic crystal.", "Coordinates of k are in the reciprocal axes of the conventional cell."], "values": {"band_gap_eV": 0.31, "gap_type": "indirect", "valence_top_at": "Γ", "conduction_bottom_at": "zone-boundary point k = (0.5, 0, 0.5)", "least_direct_gap_eV": 0.89, "least_direct_gap_at": "zone-boundary point k = (0.5, 0, 0.5)", "band_gap_with_spin_orbit_eV": 0.15, "least_direct_gap_with_spin_orbit_eV": 0.87}, "structure": {"cell": {"a": 4.363, "c": 31.852}, "sites": [["Y", "6c", 0, 0, 0.3863], ["Sn", "3a", 0, 0, 0], ["I", "6c", 0, 0, 0.2199]], "relaxed_in": "r²SCAN+rVV10", "starting_structure": "a calculated one, made by putting other elements into a structure from the Materials Project or the Crystallography Open Database and relaxing it with the learned potential PET-OMat"}, "ground_state": {"method": "r²SCAN+rVV10", "program": "dft", "energy_above_hull_meV_per_atom": 0, "band_gap_eV": 0.16, "band_gap_with_spin_orbit_eV": 0.0, "magnetic_order": "none"}, "notes_on_the_results": {"notes": ["The remaining notes are on the crystal's structure and ground state.", "Spin–orbit coupling takes the ground state's density of states at the Fermi level from 0.00 to 0.03 per eV per atom."]}, "run_times": {"this_property": ["HSE06 single point with band energies, 3 runs (5 atoms): from 9 s (25 k-points, bands at 1 k-point) to 33 s (100 k-points, bands at 2 k-points) on 16 vCPUs, summing to 55 s.", "HSE06+SOC single point with band energies (5 atoms, 25 k-points, bands at 1 k-point): 48 s on 16 vCPUs (AMD EPYC).", "Together these used 27 vCPU-minutes."]}}